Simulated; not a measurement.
{"formula": "Mg3Ir2In2", "space_group": "R-3m", "property": "plasma frequency and Fermi velocity", "method": {"name": "r²SCAN", "program": "The DFT code and BoltzTraP2 26.3.1", "known_error": "In our tests on 28 metals, its plasma frequencies missed the measured ones by 13% in the median and were mostly too high, most of all in the magnets Fe and FeSn, at 1.7 and 2.6 times the measured."}, "notes": ["BoltzTraP2 interpolated the bands from 512 irreducible k-points. The sums over the Fermi surface are at 300 K, without spin–orbit coupling. The plasma frequency is Drude's, unscreened. All electrons are taken to have one mean free path λ, which isn't calculated. Correlations that make electrons heavier are left out."], "values": {"plasma_frequency_eV": 4.89, "rms_fermi_velocity_1e5_m_per_s": 6.31, "resistivity_times_mean_free_path_1e-16_ohm_m2": 14.6, "lowest_plasma_frequency_eV": 2.92, "highest_plasma_frequency_eV": 5.62, "resistivity_times_mean_free_path_along_best_axis_1e-16_ohm_m2": 11.7, "resistivity_times_mean_free_path_along_worst_axis_1e-16_ohm_m2": 28.3}, "structure": {"cell": {"a": 4.606, "c": 21.385}, "sites": [["Mg", "3a", 0, 0, 0], ["Mg", "6c", 0, 0, 0.1359], ["Ir", "6c", 0, 0, 0.261], ["In", "6c", 0, 0, 0.3971]], "relaxed_in": "r²SCAN", "starting_structure": "a calculated one from the Alexandria database"}, "ground_state": {"method": "r²SCAN", "program": "dft", "energy_above_hull_meV_per_atom": 19, "magnetic_order": "none"}, "notes_on_the_results": {"notes": ["The plasma frequency is 5.62 eV in the ab plane and 2.92 along c, with a root mean square of 4.89. On their own k-mesh, these sums have 0.43 states per eV and atom at the Fermi level.", "The resistivity times λ is 11.7 × 10⁻¹⁶ Ω m² in the ab plane and 28.3 along c, with a harmonic mean of 14.6."]}, "run_times": {"this_property": ["r²SCAN single point with band energies, 2 runs (7 atoms, 392 k-points): 12 s (bands at 72 k-points) and 18 s (bands at 168 k-points) on 4 vCPUs (AMD EPYC).", "r²SCAN single point with band energies, 3 runs (7 atoms, 392 k-points): from 10 s to 12 s (both of those: bands at 320 k-points) on 16 vCPUs (AMD EPYC), summing to 33 s.", "BoltzTraP2, band interpolation and Boltzmann transport, 3 runs (7 atoms, 4 bands): from 8 s (512 irreducible k-points) to 9 s (168 irreducible k-points) on 4 vCPUs (Intel Xeon), summing to 26 s.", "Together these used 13 vCPU-minutes."]}}